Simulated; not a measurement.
{"material": "amorphous Ga₄₀Sn₄₀In₂₀ oxide", "nominal_atomic_percent": {"Ga": 14.81, "In": 7.41, "O": 62.96, "Sn": 14.81}, "how_its_cells_were_made": "The learned potential PET-MAD-S 1.6 cooled 6 melts of about 99 atoms (starting temperature 3200 to 4300 K) at 71 to 94 K/ps, with its pressure corrected to DFT's, to 45% of their starting temperature, and then to 300 K in a few ps. VASP, in r²SCAN+rVV10 without spin, then relaxed each glass's atoms and volume at 0 K. Springs kept the hot anions from pairing. So fast a quench leaves more disorder than a real glass has, and the composition may really crystallise or unmix.", "cell": "Number 5 of 6. One cell's values scatter about the glass's.", "atoms_in_the_cell": {"Ga": 14, "In": 8, "O": 63, "Sn": 15}, "structure": {"method": "A learned potential's quench, last relaxed in r²SCAN+rVV10 by our DFT code.", "cubic_cell_side_angstrom": 10.722, "positions_angstrom": {"Ga": [[6.43, 5.02, 6.62], [10.0, 9.82, 5.45], [5.54, 4.74, 3.36], [7.55, 9.64, 7.69], [2.14, 8.49, 9.82], [2.89, 1.62, 7.17], [9.1, 7.03, 6.32], [2.22, 9.13, 3.9], [6.52, 4.96, 10.45], [1.97, 4.35, 6.1], [2.76, 6.41, 4.52], [9.68, 4.76, 7.76], [1.3, 3.05, 9.32], [1.16, 7.09, 1.44]], "In": [[8.62, 0.9, 0.23], [9.73, 4.53, 0.32], [4.81, 10.66, 9.88], [4.55, 10.15, 5.97], [6.24, 10.12, 2.79], [2.71, 4.09, 1.69], [2.04, 8.32, 6.88], [5.67, 2.14, 1.6]], "O": [[0.86, 5.19, 1.65], [3.57, 8.24, 5.21], [2.81, 10.47, 7.0], [0.95, 1.43, 10.2], [7.49, 7.88, 8.61], [10.31, 3.21, 3.88], [5.62, 9.56, 7.84], [9.51, 10.55, 3.89], [3.31, 7.87, 8.47], [1.98, 2.38, 5.41], [6.81, 3.72, 2.37], [0.89, 8.98, 5.25], [2.77, 7.29, 0.48], [6.21, 9.38, 4.91], [9.86, 6.58, 4.75], [1.89, 4.75, 4.1], [7.91, 8.85, 2.07], [2.21, 1.93, 2.19], [5.67, 1.23, 3.77], [10.17, 0.57, 6.53], [3.02, 3.7, 7.49], [4.22, 3.25, 3.01], [9.34, 1.67, 9.18], [10.17, 7.45, 2.33], [6.9, 6.37, 3.66], [8.69, 8.83, 6.31], [3.98, 1.63, 8.82], [7.62, 1.05, 2.05], [6.01, 3.51, 7.73], [9.04, 9.83, 8.98], [8.29, 2.08, 4.75], [1.1, 1.98, 7.81], [6.52, 6.36, 0.89], [6.21, 3.97, 5.11], [7.96, 4.07, 9.75], [9.56, 2.64, 1.17], [0.03, 4.37, 9.25], [5.71, 6.76, 6.62], [2.76, 10.09, 10.55], [7.16, 0.86, 7.04], [5.23, 8.51, 10.35], [4.97, 0.27, 1.25], [9.03, 5.0, 2.43], [2.67, 3.81, 10.29], [5.22, 5.64, 9.22], [0.85, 9.26, 8.44], [8.8, 3.16, 7.16], [4.45, 1.63, 5.93], [2.1, 6.24, 6.23], [5.03, 8.33, 2.73], [0.14, 4.26, 6.33], [8.14, 5.58, 6.91], [10.23, 10.45, 0.75], [4.48, 5.81, 4.49], [1.23, 9.76, 2.44], [4.31, 5.45, 1.88], [3.38, 10.55, 4.05], [6.75, 1.07, 9.89], [2.09, 7.4, 3.13], [0.48, 7.88, 10.55], [8.93, 6.49, 0.1], [5.4, 3.48, 10.71], [10.16, 6.74, 7.88]], "Sn": [[8.12, 6.81, 2.06], [5.39, 7.59, 8.52], [8.54, 2.78, 2.87], [10.68, 5.21, 3.64], [9.47, 7.84, 9.42], [4.65, 7.26, 1.11], [1.57, 0.42, 1.04], [5.52, 7.52, 4.63], [6.42, 2.0, 5.48], [10.12, 2.44, 5.79], [7.55, 2.34, 8.52], [4.31, 3.65, 9.03], [3.33, 1.78, 4.02], [0.04, 0.37, 8.54], [9.88, 9.41, 2.39]]}}, "density": {"method": "The volume that VASP's r²SCAN+rVV10 gave after the learned potential's quench.", "known_error": "It was 4% from the measured density (root mean square) in 45 oxide glasses and dense films.", "g_per_cm3": 6.31}, "thermal_conductivity": {"method": "Calculated by the harmonic theory of Allen and Feldman, in r²SCAN+rVV10 without spin, by our plane-wave PAW DFT code. That relaxed the cell's atoms again at its volume, to 0.003 eV/Å, and found its force constants by perturbation theory, at 500 eV and Γ. They were interpolated to 4×4×4 wavevectors, with the long-ranged forces of the Born charges. A mode's diffusivity sums its couplings to the others by the heat flux, and we gave that sum's delta function a Gaussian's standard deviation of 1.1 meV, which is four spacings of the lower half of the modes. The modes have Bose–Einstein statistics, and the structure is frozen at every temperature. Anharmonicity, the long free paths of sound waves, any electrons' heat and a film's interfaces are left out.", "known_error": "It usually reads low, and it failed its check on films. For about 55 bulk oxide glasses at room temperature, it gave a median 0.8 of the measured value, and 0.65 to 1.1 for eight in ten. About a quarter of those were measured as diffusivities, which we multiplied by our own heat capacities. For 19 oxide and nitride films the median was 0.8 too, but that range was 0.5 to 1.6, and it predicted the changes between one laboratory's films no better than assuming none. In–Zn and In–Ga–Zn oxides read 0.45 to 0.75, and no oxide of Hf or Zr could be checked. Other temperatures are nearly unchecked, and the cold values can be much lower still, as Si₃N₄'s was at 100 K.", "cautions": ["Some of these results are doubtful; see the notes after them."], "at_300_k_w_per_m_k": 0.876, "along_x_y_and_z_at_300_k_w_per_m_k": [0.826, 0.903, 0.899], "by_temperature_w_per_m_k": {"100 K": 0.472, "150 K": 0.632, "200 K": 0.744, "250 K": 0.822, "300 K": 0.876, "400 K": 0.943, "500 K": 0.98, "600 K": 1.0}, "notes_on_the_results": {"cautions": ["In this cell, halving or doubling the Gaussian changes the value at 100 K by 10%."]}}, "dielectric_response": {"method": "Perturbation theory in r²SCAN+rVV10 by our DFT code, on a shifted 2×2×2 mesh, with the ions' part from the harmonic modes at Γ. One soft mode can dominate that part in a cell.", "known_error": "These weren't themselves checked against measurements. In 356 oxide cells both constants were a median 2% above those of a method in VASP, whose static constant erred by about 25% against measured oxides. That one was 1.6 to 1.8 times too high for five of nine films with much La or Zr, and only 0.4 to 0.6 of the four highest measured constants, those of Nb₂O₅, SrTa₂O₆, LaLuO₃ and a bismuth borate.", "electronic_dielectric_constant": 4.19, "static_dielectric_constant": 13.9, "mean_born_charges_e": {"Ga": 3.08, "In": 3.34, "O": -2.08, "Sn": 4.08}}, "run_times": ["r²SCAN+rVV10 relaxation, perturbation theory with a field and Allen–Feldman sums in our DFT code (100 atoms): 632 s on 16 vCPUs (AMD EPYC)."]}